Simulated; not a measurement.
{"formula": "HgRuCl6", "space_group": "C2/m", "property": "refractive index and optical absorption", "method": {"name": "r²SCAN+rVV10 by independent particles, moved to HSE06's gap, without excitons, local fields, phonons or spin–orbit coupling", "program": "dft", "known_error": "We have no test on magnets, and in our tests on 54 other crystals with direct gaps over 1.2 eV, it missed the refractive index measured below the gap by 3% on average."}, "notes": ["Spin–orbit coupling, which is left out, may change the gap and this spectrum.", "The onsets share the error of HSE06's gap. In our one test on a magnet of a 4d or 5d metal HSE06's gap was about 2 eV wider than the measured one, and in 44 magnetic insulators of 3d metals it missed by 0.7 eV on average.", "The remaining notes are on the crystal's structure and ground state.", "Without a U, the gap in r²SCAN+rVV10 of a compound with moments on an open d shell can be several times too narrow.", "The magnetic orders were compared without spin–orbit coupling, which is strong on Ru, and can change which is lowest.", "r²SCAN+rVV10 can choose the wrong magnetic order, or give one to a crystal that really has none."], "caution": "Some of these results are doubtful; see the notes after them.", "values": {"refractive_index_at_long_wavelengths": 2.24, "electronic_permittivity": 5.02, "refractive_index_at_589_nm": 2.48, "refractive_index_at_589_nm_by_polarisation": {"at 5° from b": 2.27, "at 50° from c": 2.47, "at 31° from a": 2.67}, "birefringence_at_long_wavelengths": 0.252, "birefringence_at_589_nm": 0.401, "abbe_number": null, "onset_of_direct_absorption_at_1_per_μm_eV": 2.21, "onset_above_band_gap_eV": 0.16, "onset_of_direct_absorption_at_10_per_μm_eV": 2.75, "direct_absorption_at_589_nm_per_μm": 0, "efficiency_of_an_ideal_solar_cell_0.5_μm_thick_by_direct_absorption_percent": 14.9}, "structure": {"cell": {"a": 6.457, "b": 10.317, "c": 6.315, "beta": 109.74}, "sites": [["Hg", "2a", 0, 0, 0], ["Ru", "2d", 0, 0.5, 0.5], ["Cl", "4i", 0.276, 0, 0.7112], ["Cl", "8j", 0.2208, 0.3403, 0.7352]], "relaxed_in": "r²SCAN+rVV10", "starting_structure": "a calculated one from the Alexandria database"}, "ground_state": {"method": "r²SCAN+rVV10", "program": "dft", "energy_above_hull_meV_per_atom": 19, "magnetic_order": "antiferromagnetic"}, "notes_on_the_results": {"notes": ["Every transition is moved up by 1.31 eV, which makes the least direct gap 2.15 eV, as in HSE06. The band gap in HSE06 is 2.06 eV, and without phonons nothing is absorbed between the two.", "The transition across r²SCAN+rVV10's least direct gap is forbidden or nearly so: its Kane energy 2|p|²/m is under 0.01 eV. The first transition at that point whose mean Kane energy is 1 eV or more lies 2.37 eV higher.", "Some polarisation reaches 1 per μm at 2.18 eV, and at 2.64 eV all of them do, a spread of 0.46 eV. The first polarisation lies at 35° from b and the last nearly perpendicular to the bc plane, 65° apart. In between, the strongest absorption falls back to 1.3 per μm, at 2.51 eV.", "Up to 9 eV, the mean ε₂, smoothed by 0.1 eV, has peaks of 3.0 at 2.9 eV, 4.6 at 3.6 eV, 5.5 at 5.3 eV and 5.5 at 6.6 eV.", "The mean index rises by 0.3037 from 656 to 486 nm, for an Abbe number of 4.9, which doesn't count, since the crystal absorbs at or near those wavelengths.", "Sunlight (AM1.5G) offers 13.4 mA/cm² above the band gap of 2.06 eV, of which a film 500 nm thick on a mirror, with no reflection at its front, absorbs 9.3 by direct transitions. With only the radiative loss of a perfect absorber with that gap, a film's efficiency would be 14.9%. That is as uncertain as the absorption near the edge.", "The shift exceeds the gap that it corrects, so the strength of the absorption near the edge is uncertain. Where that absorption is strong, the index is uncertain too, even at long wavelengths. In a magnet one shift for all transitions is crude, and those within an ion's own shell, which colour many such crystals, are missing. Local fields would lower the index and the absorption most for light polarised perpendicular to its layers. In our tests on four layered semiconductors, that index less the one within the layers was 0.2 to 0.6 too high, so a large birefringence may be half the real one, and a small one many times too small or of the wrong sign. If p, d or f levels of Hg form a band edge, spin–orbit coupling mixes them, which can brighten a weak or forbidden transition, though not one that parity forbids, and can shrink the spread between polarisations."]}, "run_times": {"this_property": ["HSE06 single point with band energies (16 atoms, 18 k-points, bands at 10 k-points, spin-polarised): 37 s on 16 vCPUs (AMD EPYC).", "r²SCAN+rVV10 single point with independent-particle optics (16 atoms, 108 k-points, 161 bands, k·p interpolation between the k-points, spin-polarised): 2.0 min on 16 vCPUs (Intel Xeon).", "r²SCAN+rVV10 single point with independent-particle optics (16 atoms, 108 k-points, 1 k-point for the optics, 34 empty bands, spin-polarised): 1.8 min on 16 vCPUs (Intel Xeon).", "Together these used 70 vCPU-minutes."]}}